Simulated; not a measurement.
{"formula": "LiSrAl3N4", "space_group": "P-1", "property": "relaxed structure and ground state", "method": {"name": "PBEsol", "program": "dft", "in_general": "The crystal is relaxed with density functional theory in a plane-wave PAW code, using PBEsol, a GGA functional, with spin. DFT starts from a learned potential's guess (PET-MAD or PET-OMat) where that lies near the starting structure, and from the starting structure too where the guess goes far. A few collinear magnetic orders are tried wherever a moment survives, and the relaxation keeps the starting symmetry unless such an order lowers it. All this is at 0 K, for perfectly ordered crystals, without zero-point energy, spin–orbit coupling, a Hubbard U or long-range dispersion forces."}, "values": {"volume_Å3_per_atom": 11.43, "density_g_per_cm3": 3.74, "formation_energy_eV_per_atom": -1.243, "band_gap_eV": 2.83, "least_direct_gap_eV": 3.09, "magnetic_order": "none"}, "structure": {"cell": {"a": 5.829, "b": 7.462, "c": 9.909, "alpha": 83.56, "beta": 76.81, "gamma": 79.56}, "sites": [["Li", "2i", 0.0334, 0.1766, 0.3862], ["Li", "2i", 0.2936, 0.3189, 0.8551], ["Sr", "2i", 0.4771, 0.1156, 0.1287], ["Sr", "2i", 0.4967, 0.3661, 0.3728], ["Al", "2i", 0.031, 0.9383, 0.1248], ["Al", "2i", 0.0515, 0.4538, 0.6237], ["Al", "2i", 0.0619, 0.7031, 0.8675], ["Al", "2i", 0.3197, 0.0572, 0.5998], ["Al", "2i", 0.325, 0.5594, 0.102], ["Al", "2i", 0.3311, 0.7927, 0.3526], ["N", "2i", 0.1176, 0.4148, 0.2212], ["N", "2i", 0.1296, 0.1443, 0.9952], ["N", "2i", 0.1513, 0.6325, 0.4722], ["N", "2i", 0.1583, 0.9081, 0.7385], ["N", "2i", 0.3045, 0.7912, 0.1667], ["N", "2i", 0.3314, 0.2955, 0.6441], ["N", "2i", 0.3385, 0.0253, 0.4101], ["N", "2i", 0.3486, 0.5686, 0.907]], "relaxed_in": "PBEsol", "starting_structure": "a calculated one from the Materials Project", "before_relaxation": {"space_group": "P-1", "cell": {"a": 5.885, "b": 7.531, "c": 9.998, "alpha": 83.58, "beta": 76.82, "gamma": 79.55}, "sites": [["Li", "2i", 0.0327, 0.1745, 0.3875], ["Li", "2i", 0.2906, 0.3201, 0.8559], ["Sr", "2i", 0.4762, 0.1165, 0.1283], ["Sr", "2i", 0.4975, 0.3653, 0.3737], ["Al", "2i", 0.0309, 0.9382, 0.1246], ["Al", "2i", 0.052, 0.4543, 0.6234], ["Al", "2i", 0.0642, 0.7037, 0.867], ["Al", "2i", 0.3211, 0.0572, 0.6], ["Al", "2i", 0.3244, 0.559, 0.1023], ["Al", "2i", 0.3319, 0.7915, 0.3521], ["N", "2i", 0.1137, 0.4163, 0.2202], ["N", "2i", 0.1263, 0.1449, 0.9961], ["N", "2i", 0.1512, 0.6319, 0.4711], ["N", "2i", 0.1591, 0.9097, 0.7389], ["N", "2i", 0.302, 0.7906, 0.1673], ["N", "2i", 0.3308, 0.2953, 0.644], ["N", "2i", 0.338, 0.0226, 0.4116], ["N", "2i", 0.3492, 0.5691, 0.9077]]}}, "notes_on_the_results": {"notes": ["Relaxed LiSrAl₃N₄: space group P-1, 36 atoms in the primitive cell, 11.43 Å³ per atom, 3.74 g/cm³", "Neighbours: Li1 and Li2 have 4 N at 1.97 to 2.32 Å [LiN₄, with angles of 89 to 122°]. Sr1 and Sr2 have 8 N at 2.63 to 2.97 Å [SrN₈ cube; more N from 3.55 Å]. Al1 and Al4 have 4 N at 1.86 to 1.97 Å and 2 Al at 2.62 to 2.65 Å [AlN₄, with angles of 93 to 120°]. Al2, Al3, Al5 and Al6 have 4 N at 1.87 to 1.96 Å and 1 Al at 2.63 to 2.65 Å [AlN₄, with angles of 93 to 120°]. N1, N3, N6 and N8 have 3 Al at 1.87 to 1.96 Å, 1 Li at 2.08 to 2.32 Å and 2 Sr at 2.66 to 2.89 Å. N2, N4 and N7 have 3 Al at 1.86 to 1.97 Å, 1 Li at 1.97 to 2.06 Å and 2 Sr at 2.63 to 2.86 Å. N5 has 3 Al (1 at 1.87 and 2 at 1.89 Å), 1 Li at 2.31 Å and 2 Sr at 2.74 and 2.97 Å. The shortest Li–Al distance is 2.68 Å, Sr–Al 3.09 Å, Sr–Sr 3.17 Å, Li–Sr 3.20 Å and Li–Li 3.29 Å.", "Formation energy: −1.243 eV per atom, from bcc Li (space group Im-3m), fcc Sr (space group Fm-3m), fcc Al (space group Fm-3m) and N₂ molecules.", "Magnetism: no moments survive from a start with parallel spins.", "Band gap (PBEsol): 2.83 eV, indirect, from a point near k = (0.13, 0.32, 0.5) to the zone-boundary point k = (0.5, 0.5, 0.5). The least direct gap is 3.09 eV, at a point near k = (0.23, 0.4, 0.56). Here k is in the reciprocal axes of the conventional cell."]}, "run_times": {"this_calculation": ["The learned potential PET-MAD, first guess at the structure, which DFT may not use (36 atoms): 16 s on 4 vCPUs (AMD EPYC).", "PBEsol single point, 2 runs (36 atoms): 8 s (24 k-points, spin-polarised) and 24 s (108 k-points) on 16 vCPUs.", "PBEsol relaxation (36 atoms, 24 k-points, 5 steps): 11 s on 16 vCPUs (AMD EPYC).", "PBEsol single point with band energies, 3 runs (36 atoms, 30 k-points): from 15 s (bands at 118 k-points) to 28 s (bands at 67 k-points) on 16 vCPUs, summing to 59 s.", "Together these used 28 vCPU-minutes."]}}